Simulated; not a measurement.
{"formula": "Ni6Ge2P", "space_group": "P-62m", "property": "optical response and colour of a metal", "method": {"name": "r²SCAN", "program": "dft", "known_error": "In our tests on 21 metals, its reflectance near 633 nm missed the measured one by 4 percentage points in the median, but by 19 to 28 in copper, TiN and AuAl₂, and in an earlier test by 38 in VN."}, "notes": ["The spectrum is that of independent particles, without local fields or spin–orbit coupling. The free electrons' damping isn't calculated, but taken as 0.1 eV. The transitions between bands are smeared by 0.1 eV, and their lifetimes, which would smooth peaks and dips, are left out.", "A reflectance is a flat surface's at normal incidence, and the colour is that of its mirror reflection in daylight. They and ε are means over polarisations. The film is free-standing and has that mean ε, and the sunlight is AM1.5G. The sphere is far smaller than the wavelength, and a value for a range is a mean over photon energy.", "The lowest plasmon is taken as the first energy at which ε₁ rises through zero with an ε₂ under 2, or under 5 if that zero is sharp. The strongest peak of energy loss can lie far higher. Over 8 eV ε₁ often grazes zero, so the plasmon can be many eV wide, and another zero could have counted. Its energy hasn't been tested against measurement."], "structure": {"cell": {"a": 6.088, "c": 3.214}, "sites": [["Ni", "3f", 0.2506, 0, 0], ["Ni", "3g", 0.6148, 0, 0.5], ["Ge", "2c", "1/3", "2/3", 0], ["P", "1b", 0, 0, 0.5]], "relaxed_in": "r²SCAN", "starting_structure": "a calculated one from the Materials Project"}, "values": {"unscreened_plasma_energy_of_free_electrons_eV": 3.92, "least_unscreened_plasma_energy_over_polarisations_eV": 3.58, "polarisation_of_plasmon_and_onset": "across c", "lowest_plasmon_eV": 20.51, "interband_onset_eV": null, "reflectance_percent": {"450 nm": 51, "550 nm": 57, "633 nm": 60, "650 nm": 61}, "permittivity_at_633_nm": {"ε1": -4.5, "ε2": 25}, "interband_ε2": {"0.5 eV": 16, "0.75 eV": 20, "1 eV": 29, "1.25 eV": 36, "1.5 eV": 38, "2 eV": 23, "3 eV": 11, "5 eV": 8.0}, "plasmonic_quality_−ε1/ε2_at_633_nm": 0.18, "colour_CIELAB": {"L*": 80, "a*": 0, "b*": 6, "C*": 6}, "sunlight_absorbed_by_an_opaque_piece_percent": 43, "daylight_through_a_10_nm_film_percent": 22, "width_of_hyperbolic_range_eV": 0.0, "absorption_of_a_small_sphere_in_water_um2_per_um3": {"400 to 700 nm": 17, "700 to 1350 nm": 3.5}, "mean_interband_ε2_from_800_to_2500_nm": 28}, "ground_state": {"method": "r²SCAN", "program": "dft", "energy_above_hull_meV_per_atom": 0, "magnetic_order": "none"}, "notes_on_the_results": {"notes": ["The free electrons' plasma energy is 3.92 eV (4.1 across c and 3.6 along c). The plasmon is given for light polarised across c, where the crystal conducts best. That polarisation's ε₁ first rises through zero at 0.67 eV, but with an ε₂ of 13 that is too damped to count as a plasmon. The lowest zero that is sharp, or has little loss, is the plasmon at 20.51 eV.", "Up to 8 eV, the mean ε₂ of the transitions between bands has local peaks of 38 at 1.4 eV, 11 at 3.9 eV and 10 at 5.4 eV. For light polarised across c, the ε₂ of the transitions between bands is already over 1 at 0.3 eV, the lowest energy that is looked at, so no onset is given. A clear window, in which it stays under 1 just above the plasmon, is looked for only where the plasmon lies under 5 eV.", "At 633 nm, by axis, ε is −6.6 + 28i across c and −0.33 + 18i along c. Depending on the polarisation, it reflects 64% across c and 52% along c, a contrast of 11 points by the unrounded values.", "Between 0.5 and 5 eV, a small sphere of it in water absorbs with its most prominent peak at 3.36 eV, where its cross-section for each volume is 35 μm² per μm³ and ε is 0.27 + 8.4i. By 5 eV that cross-section has risen further, to 47. The sphere's plasmon needs ε₁ near −3.5 and a small ε₂.", "From 7.51 eV to 8 eV, the highest that is looked at, ε₁ is negative for one polarisation and positive for another, and that is the widest of several such stretches. But to count as hyperbolic it has to be larger in size than ε₂ in both, and no such range is 0.05 eV wide. Within that stretch it comes nearest at 7.80 eV, where ε is 0.83 + 4.6i across c and −0.35 + 5.2i along c."]}, "run_times": {"this_property": ["r²SCAN single point with independent-particle optics (9 atoms, 686 k-points, 137 bands, k·p interpolation between the k-points): 2.0 min on 4 vCPUs (AMD EPYC)."]}}